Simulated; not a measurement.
{"formula": "Rb3Ac2US6", "space_group": "C2/m", "property": "effective masses", "method": {"name": "r²SCAN+rVV10 without spin–orbit coupling or phonons, as the bare bands' conductivity masses, averaged over each edge's carriers at 300 K", "program": "The DFT code and BoltzTraP2 26.3.1"}, "notes": ["A carrier's mass is the harmonic mean over directions.", "The distance to the next band is the least at one k-point, among the states within 0.1 eV of the edge.", "A density-of-states mass is that of one band with both spins which would hold as many carriers.", "The moments are held in their order, which a real crystal may have lost at 300 K. Another order, even of nearly the same energy, can halve or double a heavy mass.", "Values are capped at 50 mₑ. A heavier mass is only rough, and the interpolation's noise can make it far too light.", "In reality an actinide's 5f bands are much changed by spin–orbit coupling and by correlation, which are left out, so the figures for any edge that is made of them are only a rough guide.", "Coordinates of k are in the reciprocal axes of the conventional cell.", "The remaining notes are on the crystal's structure and ground state.", "A partly filled 5f shell has several states in r²SCAN, and a calculation can end in one that is up to 0.1 eV per atom above the lowest, with another gap and another ranking of the magnetic orders.", "The ground state's moments on uranium are the spins alone, without the orbital moments that spin–orbit coupling brings. The real moments on uranium, and their order, may be quite different, or they may vanish.", "r²SCAN puts the filled 5f levels of uranium too high and the empty ones too low, so the real gap may be much wider than r²SCAN's.", "r²SCAN+rVV10 can choose the wrong magnetic order, or give one to a crystal that really has none."], "caution": "Some of these results are doubtful; see the notes after them.", "values": {"electron_mass_mₑ": 0.53, "electron_masses_by_direction_mₑ": {"along b": 0.48, "at 8° from the normal to the bc plane": 0.51, "at 8° from c": 0.64}, "electron_density_of_states_mass_mₑ": 0.72, "effective_density_of_conduction_states_at_300_K_per_cm3": 1.5e+19, "conduction_bottom_at": "zone-boundary point k = (0, 1, 0)", "distance_to_the_next_conduction_band_of_its_spin_eV": 0.33, "distance_to_the_conduction_bottom_of_the_other_spin_eV": 0.14, "hole_mass_mₑ": 39, "hole_masses_by_direction_mₑ": {"at 3° from a": 27, "along b": 29, "at 3° from the normal to the ab plane": "over 50"}, "hole_density_of_states_mass_mₑ": 16, "effective_density_of_valence_states_at_300_K_per_cm3": 1.6e+21, "valence_top_at": "near k = (0.67, 0, −0.56)", "distance_to_the_next_valence_band_of_its_spin_eV": 0.0, "distance_to_the_valence_top_of_the_other_spin_eV": 2.74}, "structure": {"cell": {"a": 7.547, "b": 13.072, "c": 8.024, "beta": 108.29}, "sites": [["Rb", "2a", 0, 0, 0], ["Rb", "4g", 0, 0.3321, 0], ["Ac", "4h", 0, 0.1665, 0.5], ["U", "2d", 0, 0.5, 0.5], ["S", "4i", 0.2472, 0, 0.7041], ["S", "8j", 0.2285, 0.3395, 0.7041]], "relaxed_in": "r²SCAN+rVV10", "starting_structure": "a calculated one from the Alexandria database"}, "ground_state": {"method": "r²SCAN+rVV10", "program": "dft", "energy_above_hull_meV_per_atom": 10, "magnetic_order": "ferromagnetic", "kind_of_order_is_decided_in_this_method": false}, "notes_on_the_results": {"notes": ["Holes, whose edge lies at a point near k = (0.67, 0, −0.56): 27.3 mₑ at 3° from a, 28.7 along b and 180 at 3° from the normal to the ab plane, with a harmonic mean of 39.0. Their density-of-states mass, that of one band with both spins which would hold as many carriers as all their valleys do, is 15.8 mₑ. At the edge's own wavevector, the next band of its spin lies 0.03 eV lower. Among the states within 0.1 eV of the edge, that vertical distance falls to zero. The other spin's edge lies about 2.74 eV lower.", "The gap of these bands, 0.32 eV, is well under HSE06's, 1.26, so their edges may be other states than the real ones, or have other shapes.", "A check of the slopes at some points suggests that the interpolation makes the holes about 9% too heavy.", "The remaining notes are on the crystal's structure and ground state.", "The magnetic order is undecided, since the lowest states are too close to rank with confidence.", "The gap depends on the order: in r²SCAN+rVV10 and on the same k-points, another state, with opposed spins and no net moment, has a gap that is 0.08 eV wider."], "on_the_method": {"known_error": "We have no test on magnets or on bands as narrow as its holes', whose masses depend strongly on the functional, and whose real carriers often hop as small polarons."}}, "run_times": {"this_property": ["r²SCAN+rVV10 single point with band energies, 7 runs (12 atoms, 120 k-points, spin-polarised): from 2.0 min (bands at 55 k-points) to 5.5 min (bands at 320 k-points) on 16 vCPUs, summing to 20 min.", "BoltzTraP2, band interpolation and Boltzmann transport (12 atoms, 9 bands, 664 irreducible k-points): 32 s on 4 vCPUs (AMD EPYC).", "Together these used 5.4 vCPU-hours."]}}